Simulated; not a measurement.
{"formula": "Pr2Ni2Sn", "space_group": "Immm", "property": "orbital make-up of the electronic states", "method": {"name": "r²SCAN, with Löwdin's projections of the states", "program": "our DFT code", "known_error": "In our tests on 61 crystals, our DFT code and VASP agreed within 0.05 eV on a centre and 1 point on a share nine times in ten, but another choice of orbitals often changes a share by 10 to 60% of itself, and typically moves a centre by 0.1 eV, or by 0.3 for an early metal's d and 0.7 for a metal's p."}, "notes": ["Our DFT code projects the states on free atoms' orbitals, made orthogonal by Löwdin's method, and our own script averages over energy, so counts and shares are approximate.", "A shell's centre is the mean energy of the middle 80% of its filled states, over all its element's atoms, and its marks are the means around their 10% and 90% points. Its count includes its share of the bonds, so a formally empty shell has one too.", "Energies are from the Fermi level, and states are counted down to −12 eV, or −17 for Pr 5d, Sn 5s and Sn 5p. A shell may have gaps between its marks, so its centre is a mean and needn't be a level. Weight in a distant band can pull a mark far out, and the centre too.", "Densities of states are of both spins, and are converged to about 5%, except beside narrow peaks and in dips. Those at the Fermi level are averaged over about 0.1 eV, so beside a steep edge they take in its tail.", "The rest of the states lies in shells that aren't named, such as most elements' outer s, or in no orbital, as between the atoms. Most metals' empty p shells aren't projected on, so their neighbours' counts and shares take in part of that weight.", "The d shell of Pr is wide enough to take in part of the neighbours' states, so its weight in the filled states and at the Fermi level can be too high.", "These states are calculated without spin–orbit coupling, which would split Sn 5p.", "The remaining notes are on the crystal's structure and ground state.", "Pr is calculated as trivalent, with its 4f electrons held in the core, so their moment and levels are left out. Its PAW file is pslibrary's, regenerated with an added f projector that was set by agreement with VASP.", "The ground state's values with spin–orbit coupling are our DFT code's without it, plus the changes that VASP finds in r²SCAN, since our DFT code can't add it with our PAW files that hold 4f electrons in the core."], "values": {"filled_shells": {"Pr 5d": {"electrons_per_atom": 2.3, "centre_eV": -2.16, "lower_mark_eV": -5.0, "upper_mark_eV": -0.4}, "Ni 3d": {"electrons_per_atom": 8.9, "centre_eV": -1.73, "lower_mark_eV": -2.6, "upper_mark_eV": -0.8}, "Sn 5s": {"electrons_per_atom": 1.4, "centre_eV": -7.82, "lower_mark_eV": -8.4, "upper_mark_eV": -4.7}, "Sn 5p": {"electrons_per_atom": 3.1, "centre_eV": -2.54, "lower_mark_eV": -4.5, "upper_mark_eV": -0.5}}, "states_at_the_fermi_level_per_eV_per_atom": 0.67, "mean_states_per_eV_per_atom_in_ranges_from_the_fermi_level": {"−1.5 to 0 eV": 1.14, "−0.3 to 0 eV": 0.59, "0 to 0.3 eV": 0.93, "0 to 1.5 eV": 0.86}, "shares_at_the_fermi_level_percent": {"Pr 5d": 49, "Ni 3d": 28, "Sn 5p": 11, "Sn 5s": 1, "the rest": 10}, "states_at_the_fermi_level_per_eV_per_atom_of_its_element": {"Pr 5d": 0.82, "Ni 3d": 0.47, "Sn 5s": 0.037, "Sn 5p": 0.38}}, "structure": {"cell": {"a": 4.351, "b": 5.735, "c": 8.731}, "sites": [["Pr", "4i", 0, 0, 0.2983], ["Ni", "4g", 0, 0.2895, 0], ["Sn", "2b", 0, 0.5, 0.5]], "relaxed_in": "r²SCAN", "starting_structure": "a calculated one from the Materials Project"}, "ground_state": {"method": "r²SCAN", "program": "our DFT code", "energy_above_hull_meV_per_atom": 48, "magnetic_order_without_4f_moments": "none"}, "notes_on_the_results": {"notes": ["Within 1.5 eV of the Fermi level the density of states, per eV and atom and averaged over about 0.1 eV, is highest (2.48) at the lower end of that range. Within 1.5 eV of the Fermi level it is lowest (0.56) at −0.10 eV."]}, "run_times": {"this_property": ["Our DFT code, r²SCAN single point with density of states (5 atoms, 10×10×10 k-mesh, 19×19×19 k-mesh for the density of states): 26 s on 16 vCPUs (AMD EPYC)."]}}